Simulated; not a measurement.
{"formula": "Mo5Si3", "space_group": "I4/mcm", "property": "dilute substitutional solute", "of": {"solute": "Mn"}, "method": {"name": "r²SCAN supercell, relaxed in a fixed cell and corrected for its strain", "program": "dft", "known_error": "In pure non-magnetic metals, plain r²SCAN missed 22 measured heats of solution by 0.13 eV on average and up to 0.5, 32 changes of volume by 0.6 Å³ and up to 3.8, with transition metals' the worst, and 18 bindings with a vacancy by 0.07 eV and up to 0.2, and all three heats at saturation were 0.3 to 0.7 eV too high; no compound was checked."}, "notes": ["One atom of Mn took the place of one of Mo or Si in a supercell of 48 atoms that repeats every 9.6 Å, and the atoms were relaxed in the fixed cell. Each of four unlike sites was calculated.", "No site between the atoms was calculated. Each relaxation kept its starting symmetry, so a lower form with less would have been missed. Zero-point motion and the entropy of vibrations are left out.", "An element's sites are numbered in the order in which the structure lists them."], "values": {"replaces": "Mo", "site": ["Mo", "4b", 0, 0.5, 0.25], "heat_of_solution_from_its_element_eV": -0.23, "chemical_potential_of_the_replaced_atom_for_that_heat_from_its_element_eV": -0.31, "heat_of_solution_at_saturation_eV": 0.16, "change_of_volume_Å3_per_solute_atom": -2.9, "solute_moment_μB": 2.8}, "structure": {"cell": {"a": 9.64, "c": 4.895}, "sites": [["Mo", "4b", 0, 0.5, 0.25], ["Mo", "16k", 0.0768, 0.2239, 0], ["Si", "4a", 0, 0, 0.25], ["Si", "8h", 0.1672, 0.6672, 0]], "relaxed_in": "r²SCAN", "starting_structure": "a measured one from the Crystallography Open Database"}, "ground_state": {"method": "r²SCAN", "program": "dft", "energy_above_hull_meV_per_atom": 0, "magnetic_order": "none"}, "notes_on_the_results": {"notes": ["Its heat of solution on Mo1 is −0.23 eV, counted from antiferromagnetic δ-Mn (space group Im-3m, lower in r²SCAN than its usual form), so dissolving it gives off heat. That is for the growth of the host that favours the solute most, with a chemical potential, counted from the element at 0 K, of −0.31 eV for Mo, in equilibrium with solid MoSi₂ from the Materials Project. It would be −0.03 eV on Mo2, 0.57 eV on Si2 and 0.57 eV on Si1, in the growth that favours each. So those differences aren't site preferences. In a growth in which the host is poorest in Mo, the Mn prefers the site of Mo1 to that of Si2 by 1.00 eV. In a growth in which the host is poorest in Si, the Mn prefers the site of Mo1 to that of Si2 by 0.69 eV. At saturation the heat on Mo1 is 0.16 eV, with chemical potentials, counted from the elements at 0 K, of −0.27 eV for Mn and −0.19 eV for Mo, in equilibrium with solid Mo₄MnSi₃ (structure by analogy). That heat depends on how stable solid Mo₄MnSi₃ really is, for which only a predicted structure was used. The higher that is, the less dissolves.", "Relaxing moves the nearest atoms: 2 Mo by 0.01 Å inwards on average; 4 Si by 0.06 Å inwards on average. By the cell's stress and the host's bulk modulus, each atom of Mn would shrink the crystal by 2.9 Å³, or 20% of a mean atom's volume. The Mn has a moment of 2.80 μB. A real solute's may fluctuate or be screened, which this calculation can't show, and its size and heat depend on it. The cell has a net moment of 2.71 μB, along the solute's. The host's largest moments, up to 0.12 μB, are on 2 Mo at 2.4 Å from the solute's site."]}, "run_times": {"this_property": ["Choice of a supercell: 2 s on 16 vCPUs (AMD EPYC).", "r²SCAN single point, 11 runs: from 37 s (48 atoms, 3×3×3 k-mesh, spin-polarised) to 8.1 min (48 atoms, 200 k-points, spin-polarised) on 16 vCPUs (AMD EPYC), summing to 24 min.", "r²SCAN relaxation in a fixed cell, 12 runs (48 atoms, 3×3×3 k-mesh): from 28 s (4 steps) to 1.7 min (spin-polarised, 5 steps) on 16 vCPUs (AMD EPYC), summing to 9.9 min.", "Together these used 9.1 vCPU-hours.", "Its runs, timed or not, include those on the perfect crystal, but not any shared ones behind its elements' energies and its competing phases."]}}